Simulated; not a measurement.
{"formula": "Sc2O2(SeO3)", "space_group": "P2_1/c", "property": "elastic stiffness", "method": {"name": "r²SCAN, from the stresses under strains of about 1% with the atoms relaxed, at 0 K", "program": "dft", "known_error": "In our tests of r²SCAN on semiconductors and insulators without moments, the bulk modulus was typically 6% from the measured one (167 crystals), and the shear modulus 4%, mostly too high (57)."}, "notes": ["The constants are the independent ones, in Voigt's notation, with x along a and y in the plane of a and b.", "The first three moduli are a polycrystal's, as Hill's means of Reuss's and Voigt's bounds, and they give the sound speeds and the Debye temperature. The hydrostatic bulk modulus is a single crystal's, in the limit of zero pressure. The minimum conductivity is Cahill's estimate of what vibrations alone would carry in the same solid fully disordered, at high temperature, and isn't the crystal's.", "An elastically stable crystal can still have unstable vibrations.", "The remaining notes are on the crystal's structure and ground state.", "The gap in r²SCAN is typically 20 to 30% too narrow, by our tests."], "values": {"bulk_modulus_GPa": 93.8, "shear_modulus_GPa": 52.5, "young_modulus_GPa": 133, "poisson_ratio": 0.26, "elastically_stable": true, "elastic_constants_GPa": {"C11": 138, "C12": 52.2, "C13": 55.3, "C22": 165, "C23": 68.1, "C33": 213, "C44": 55.9, "C55": 52.7, "C66": 45.3, "C15": 14.6, "C25": 5.7, "C35": -2.0, "C46": -3.7}, "density_g_per_cm3": 3.84, "hydrostatic_bulk_modulus_GPa": 91.2, "bulk_modulus_bounds_GPa": [91.2, 96.4], "shear_modulus_bounds_GPa": [51.6, 53.5], "universal_anisotropy_index": 0.24, "bulk_over_shear_modulus": 1.79, "young_moduli_along_x_y_z_GPa": [112, 134, 175], "linear_compressibilities_along_x_y_z_per_TPa": [5.21, 3.57, 2.18], "longitudinal_sound_speed_km_per_s": 6.53, "transverse_sound_speed_km_per_s": 3.7, "mean_sound_speed_km_per_s": 4.11, "debye_temperature_K": 515, "minimum_lattice_thermal_conductivity_W_per_m_K": 1.4}, "structure": {"cell": {"a": 7.9, "b": 5.277, "c": 11.22, "beta": 113.14}, "sites": [["Sc", "4e", 0.0191, 0.0453, 0.1503], ["Sc", "4e", 0.1984, 0.0199, 0.4989], ["Se", "4e", 0.4047, 0.109, 0.8346], ["O", "4e", 0.0365, 0.7498, 0.5323], ["O", "4e", 0.1118, 0.6386, 0.8209], ["O", "4e", 0.2584, 0.1394, 0.9145], ["O", "4e", 0.2672, 0.2341, 0.6867], ["O", "4e", 0.4531, 0.6473, 0.1008]], "relaxed_in": "r²SCAN", "starting_structure": "a calculated one from the Materials Cloud three-dimensional crystals database, as copied in the data set Massive Atomic Diversity"}, "ground_state": {"method": "r²SCAN", "program": "dft", "energy_above_hull_meV_per_atom": 0, "magnetic_order": "none"}, "run_times": {"this_property": ["r²SCAN relaxation in a fixed cell for the elastic constants, 9 runs (32 atoms, 50 k-points): from 14 s (2 steps) to 42 s (5 steps) on 16 vCPUs (AMD EPYC), summing to 5.0 min."]}}